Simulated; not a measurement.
{"formula": "HfTiO4", "space_group": "P1", "property": "electronic permittivity and Born charges", "method": {"name": "HSE06 perturbation theory, with the ions held, on the structure from r²SCAN", "program": "dft", "known_error": "In our tests of HSE06 on 19 crystals without moments, the electronic permittivity was typically 2% from the measured one, and at worst 35% too low."}, "notes": ["The indices and the reflectance, at normal incidence, hold well below the gap and above the vibrations, and the polarisability is by Clausius and Mossotti's relation. A single permittivity is a mean over directions, and the single index and the reflectance follow from the mean electronic permittivity. The principal indices are listed lowest first, and the birefringence is their spread.", "Tensors have x along a and y in the plane of a and b, and a Born tensor is that of the atom at its site's listed position, with a row for each direction of the field. An element's sites are numbered in the structure's order.", "The structure's stability wasn't tested in HSE06.", "The values leave out spin–orbit coupling.", "The remaining notes are on the crystal's structure and ground state.", "In a wide-gap oxide of Ti, V, Nb, Ta, Mo or W, the gap in r²SCAN is typically 0 to 15% below the measured edge of absorption, by our tests."], "structure": {"cell": {"a": 4.753, "b": 5.609, "c": 10.083, "alpha": 90.34, "beta": 91.18, "gamma": 90.11}, "sites": [["Hf", "1a", 0, 0, 0], ["Hf", "1a", 0.004, 0.0089, 0.4955], ["Hf", "1a", 0.0099, 0.3785, 0.7545], ["Hf", "1a", 0.5113, 0.5134, 0.4921], ["Ti", "1a", 0.0044, 0.3795, 0.2435], ["Ti", "1a", 0.5012, 0.8626, 0.7501], ["Ti", "1a", 0.5002, 0.8772, 0.2459], ["Ti", "1a", 0.5044, 0.515, 1.0023], ["O", "1a", 0.2124, 0.3056, 0.4047], ["O", "1a", 0.2282, 0.075, 0.1707], ["O", "1a", 0.2414, 0.2994, 0.9241], ["O", "1a", 0.2514, 0.0775, 0.6676], ["O", "1a", 0.2629, 0.5744, 0.1598], ["O", "1a", 0.2825, 0.5877, 0.659], ["O", "1a", 0.2755, 0.7895, 0.9046], ["O", "1a", 0.297, 0.8061, 0.4044], ["O", "1a", 0.7012, 0.8023, 0.0878], ["O", "1a", 0.7207, 0.5807, 0.8464], ["O", "1a", 0.7338, 0.7962, 0.5942], ["O", "1a", 0.7528, 0.5846, 0.327], ["O", "1a", 0.7567, 0.082, 0.3271], ["O", "1a", 0.77, 0.0725, 0.8292], ["O", "1a", 0.7727, 0.3116, 0.0832], ["O", "1a", 0.7896, 0.2965, 0.5833]], "relaxed_in": "r²SCAN", "starting_structure": "a calculated one from the Materials Project"}, "values": {"electronic_permittivity": 4.9, "refractive_index": 2.21, "principal_refractive_indices": [2.134, 2.245, 2.257], "birefringence": 0.123, "reflectance_below_the_gap": 0.142, "electronic_polarisability_Å3_per_formula_unit": 9.06, "electronic_permittivity_tensor": [[5.08, 0.01, 0.02], [0.01, 4.55, -0.02], [0.02, -0.02, 5.05]], "born_charges_e": [{"site": "Hf1", "mean": 5.64, "tensor": [[6.06, 0.16, -0.15], [0.13, 5.19, 0.1], [-0.09, 0.1, 5.68]]}, {"site": "Hf2", "mean": 5.71, "tensor": [[5.7, -0.18, -0.05], [-0.04, 5.06, -0.11], [-0.37, -0.18, 6.37]]}, {"site": "Hf3", "mean": 5.63, "tensor": [[5.85, 0, -0.41], [0.26, 5.23, 0.16], [-0.06, 0.11, 5.81]]}, {"site": "Hf4", "mean": 5.53, "tensor": [[5.41, 0.04, 0.17], [-0.29, 5.02, 0.17], [0.31, 0.09, 6.17]]}, {"site": "Ti1", "mean": 5.63, "tensor": [[6.25, 0, -0.46], [-0.25, 4.98, -0.27], [-0.12, -0.11, 5.66]]}, {"site": "Ti2", "mean": 5.58, "tensor": [[5.65, 0.21, 0.36], [0.13, 5.11, -0.11], [0.21, -0.17, 5.97]]}, {"site": "Ti3", "mean": 5.43, "tensor": [[5.95, -0.1, 0.65], [-0.16, 4.93, 0.17], [-0.01, 0.1, 5.42]]}, {"site": "Ti4", "mean": 5.65, "tensor": [[5.94, -0.01, 0.08], [0.33, 5.11, -0.23], [0.31, -0.13, 5.91]]}, {"site": "O1", "mean": -2.82, "tensor": [[-2.75, -0.89, -1.07], [-0.74, -2.47, 0.31], [-1.1, 0.33, -3.23]]}, {"site": "O2", "mean": -2.8, "tensor": [[-3.16, 1.33, -1.21], [1.28, -2.65, 0.18], [-1.07, 0.02, -2.6]]}, {"site": "O3", "mean": -2.8, "tensor": [[-2.97, -1.29, -1.04], [-1.27, -2.72, -0.21], [-1.03, -0.02, -2.71]]}, {"site": "O4", "mean": -2.83, "tensor": [[-2.89, 1.24, -1.12], [1.2, -2.69, 0.31], [-1.09, 0.19, -2.92]]}, {"site": "O5", "mean": -2.82, "tensor": [[-3.29, -1.28, 1.44], [-1.09, -2.4, 0.3], [1.28, 0.24, -2.76]]}, {"site": "O6", "mean": -2.78, "tensor": [[-2.71, -0.97, 0.88], [-1.01, -2.62, -0.05], [0.81, -0.21, -3.01]]}, {"site": "O7", "mean": -2.78, "tensor": [[-2.85, 0.82, 1.07], [0.75, -2.43, 0.12], [1.03, 0.22, -3.06]]}, {"site": "O8", "mean": -2.77, "tensor": [[-2.77, 0.93, 1.03], [0.81, -2.4, 0.22], [1.06, 0.27, -3.14]]}, {"site": "O9", "mean": -2.78, "tensor": [[-2.81, -0.97, 1.03], [-0.88, -2.56, -0.35], [0.99, -0.38, -2.97]]}, {"site": "O10", "mean": -2.81, "tensor": [[-2.91, 0.84, 1.15], [0.76, -2.39, 0.18], [1.1, 0.23, -3.14]]}, {"site": "O11", "mean": -2.8, "tensor": [[-2.74, -0.84, 1.06], [-0.77, -2.36, -0.06], [1.08, -0.13, -3.28]]}, {"site": "O12", "mean": -2.76, "tensor": [[-3.1, 1.25, 1.2], [1.18, -2.51, -0.35], [1.08, -0.2, -2.69]]}, {"site": "O13", "mean": -2.79, "tensor": [[-3.05, -1.21, -1.24], [-1.15, -2.59, -0.3], [-1.08, -0.13, -2.72]]}, {"site": "O14", "mean": -2.84, "tensor": [[-3.06, -1.31, -1.16], [-1.24, -2.67, -0.22], [-1.09, -0.07, -2.78]]}, {"site": "O15", "mean": -2.85, "tensor": [[-3.14, 1.27, -1.34], [1.09, -2.53, 0.14], [-1.29, 0.08, -2.88]]}, {"site": "O16", "mean": -2.78, "tensor": [[-2.6, 0.98, -0.85], [0.97, -2.64, -0.1], [-0.86, -0.27, -3.1]]}]}, "measured": ["Measured on HfTiO4 (orthorhombic, Pbcn): refractive index 2.2 (film, at 550 nm, annealed, XPS Hf:Ti 0.38:0.62).", "Measured on HfTiO4 (orthorhombic, Pbcn): refractive index 2.08 (film, at 550 nm, as deposited, XPS Hf:Ti 0.48:0.52)."], "ground_state": {"method": "r²SCAN", "program": "dft", "energy_above_hull_meV_per_atom": 29, "magnetic_order": "none"}, "run_times": {"this_property": ["HSE06 single point (24 atoms, 12 k-points): 26 s on 16 vCPUs (AMD EPYC).", "HSE06 DFPT permittivity and Born charges with their ground state (24 atoms, 12 k-points, further k-points of its own for the field's response): 1.9 min on 16 vCPUs (AMD EPYC).", "Together these used 38 vCPU-minutes."]}}